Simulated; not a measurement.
{"formula": "V11Ga", "space_group": "Immm", "property": "electric field gradients and quadrupole couplings", "method": {"name": "r²SCAN", "program": "dft", "known_error": "In our tests on 74 crystals, none a known magnet or with a U, 83 quadrupole couplings lay typically 10% from the measured ones, but small ones can be far off, and in four salts with nearly degenerate d orbitals Fe's Mössbauer splittings were mostly 1.6 to 3 times too large."}, "notes": ["The gradients are for atoms at rest. Vzz is the tensor's principal value of largest size. A coupling is the size of eQVzz/h, for the isotope's tabulated quadrupole moment Q (Stone, IAEA, INDC(NDS)-0833, 2021). A site's number counts its element's sites in the structure's order.", "The gradients are those of the magnetic state, whose order, uneven filling of the orbitals or slight distortion can give a site a gradient or an asymmetry that the structure's symmetry forbids. Where it makes a site's atoms differ, the largest is given. An NQR line leaves out the hyperfine field of that order, which would split it.", "The remaining notes are on the crystal's structure and ground state.", "r²SCAN can give a metal moments that are too large, or that the real one lacks, and can choose the wrong order."], "caution": "Some of these results are doubtful; see the notes after them.", "values": {"sites": {"V1": {"Vzz_1e21_V_per_m2": 5.93, "asymmetry": 0.17, "isotope": "51V", "quadrupole_coupling_size_MHz": 7.45, "highest_NQR_line_MHz": 1.59}, "V2": {"Vzz_1e21_V_per_m2": 1.43, "asymmetry": 0.44, "isotope": "51V", "quadrupole_coupling_size_MHz": 1.8, "highest_NQR_line_MHz": 0.378}, "V3": {"Vzz_1e21_V_per_m2": -3.12, "asymmetry": 0.22, "isotope": "51V", "quadrupole_coupling_size_MHz": 3.92, "highest_NQR_line_MHz": 0.837}, "V4": {"Vzz_1e21_V_per_m2": 0.4, "asymmetry": 0.86, "isotope": "51V", "quadrupole_coupling_size_MHz": 0.508, "highest_NQR_line_MHz": 0.1}, "V5": {"Vzz_1e21_V_per_m2": 1.47, "asymmetry": 0.53, "isotope": "51V", "quadrupole_coupling_size_MHz": 1.85, "highest_NQR_line_MHz": 0.386}, "Ga": {"Vzz_1e21_V_per_m2": 0.8, "asymmetry": 0.1, "Vzz_axis": "along b", "isotope": "69Ga", "quadrupole_coupling_size_MHz": 3.32, "highest_NQR_line_MHz": 1.66}}}, "structure": {"cell": {"a": 4.248, "b": 6.02, "c": 12.741}, "sites": [["V", "2a", 0, 0, 0], ["V", "4h", 0, 0.2672, 0.5], ["V", "4i", 0, 0, 0.3367], ["V", "4j", 0.5, 0, 0.1682], ["V", "8l", 0, 0.2434, 0.172], ["Ga", "2d", 0.5, 0, 0.5]], "relaxed_in": "r²SCAN", "starting_structure": "a guess, made by putting other elements into another crystal's structure, and relaxing or resizing it with learned potentials"}, "ground_state": {"method": "r²SCAN", "program": "dft", "energy_above_hull_meV_per_atom": 13, "magnetic_order": "antiferromagnetic"}, "notes_on_the_results": {"notes": ["By Löwdin's projections, Ga's p orbital along the axis of Vzz holds 0.99 electrons, and the two across it 1.02 each on average. These counts move charge from anions to cations, so they compare only between sites with like neighbours, and to about 0.03 electron. In our tests an imbalance of under 0.2 electron followed the gradient poorly.", "At V1, V2, V3, V4 and V5, a coarser mesh of k-points may change the gradient by up to a quarter, or by 0.04 × 10²¹ V/m² where it is small.", "Where the asymmetry is near 1, Vzz's sign and axis say little."]}, "run_times": {"this_property": ["r²SCAN single point with electric field gradients, 2 runs (12 atoms, spin-polarised): 78 s (540 k-points) and 2.4 min (1,125 k-points) on 16 vCPUs (AMD EPYC).", "r²SCAN single point (12 atoms, 540 k-points, spin-polarised): 89 s on 16 vCPUs (AMD EPYC).", "Together these used 83 vCPU-minutes."]}}